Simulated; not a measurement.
{"formula": "KTl(CN)4", "space_group": "I4_1/a", "property": "relaxed structure and formation energy", "method": {"name": "r²SCAN", "program": "dft", "known_error": "On compounds other than oxides and halides in our tests, it missed measured formation enthalpies by 0.06 eV per atom and volumes by 1.6% on average. Its competing phases and elements may have used any of our builds. Put on one zero, their energies agreed within 0.13 meV per atom in nine of ten, but about one magnetic run in fifty ended in another state."}, "notes": ["A learned potential took the relaxation's first steps, and DFT finished it. No distortion of lower symmetry was looked for, except any that an order of spins or orbitals brings, so the crystal may be unstable against one.", "The values with spin–orbit coupling rest on a further run, with no atom moved. All the others leave it out.", "The hull is built from a list of measured and predicted phases of these elements, in the same method. Most of those were relaxed by a learned potential and then loosely by DFT, which in a few left the potential's cell as it was.", "Without spin–orbit coupling, which lowers free atoms of Tl, Pb, Bi and Po, the cohesive energy is too high.", "The formation energy is relative to bcc K, hcp Tl, graphite and N₂ molecules.", "Our list of phases has no other structure of this formula, so none was compared.", "The gap in r²SCAN is typically 20 to 30% too narrow, by our tests."], "values": {"formation_energy_eV_per_atom": 0.338, "energy_above_hull_meV_per_atom": 493, "cohesive_energy_eV_per_atom": 4.92, "band_gap_eV": 5.96, "gap_is_direct": false, "least_direct_gap_eV": 6.08, "density_g_per_cm3": 2.79, "volume_Å3_per_atom": 20.68, "magnetic_order": "none", "formation_energy_with_spin_orbit_eV_per_atom": 0.337, "band_gap_with_spin_orbit_eV": 5.97, "least_direct_gap_with_spin_orbit_eV": 6.09, "dimensions_of_bonding": 3, "is_polar": false, "nearest_neighbours_Å": {"C–N": 1.16, "Tl–C": 2.2, "K–N": 2.98}, "neighbours": {"K": "8 N (4 at 2.98 and 4 at 3.21 Å) [KN₈ cube]", "Tl": "4 C at 2.20 Å [TlC₄ tetrahedron]", "C": "1 N at 1.16 Å and 1 Tl at 2.20 Å (N–C–Tl 180°)", "N": "1 C at 1.16 Å and 2 K at 2.98 and 3.21 Å"}, "shortest_distances_of_other_pairs_Å": {"K–C": 3.58}, "lowest_mixture_of_other_formulas": [{"formula": "KC2N3", "space_group": "P2_1/c", "share_of_atoms": 0.6, "formation_energy_eV_per_atom": -0.256, "structure_is_from": "the Materials Project"}, {"formula": "C", "share_of_atoms": 0.2}, {"formula": "N2", "space_group": "Pa-3", "share_of_atoms": 0.1, "formation_energy_eV_per_atom": -0.016, "structure_is_from": "the Materials Project"}, {"formula": "Tl", "share_of_atoms": 0.1}], "energy_above_that_mixture_meV_per_atom": 493}, "measured": ["Measured at 295 K: a = 7.547 Å and c = 14.987 Å (Nagy et al., Inorganic Chemistry, 2005; COD 4308988). The relaxed volume is 3.1% smaller. In the measured cell, the relaxed fractional coordinates put every atom within 0.11 Å of its measured place.", "Measured: volume 21.34 Å³/atom (295 K, diffraction)."], "structure": {"origin_choice": 2, "cell": {"a": 7.484, "c": 14.771}, "sites": [["K", "4a", 0, 0.25, 0.125], ["Tl", "4b", 0, 0.25, 0.625], ["C", "16f", 0.1537, 0.0653, 0.7105], ["N", "16f", 0.2179, 0.0149, 0.0053]], "relaxed_in": "r²SCAN", "before_relaxation": {"source": "a measured one from the Crystallography Open Database", "space_group": "I4_1/a", "origin_choice": 2, "cell": {"a": 7.547, "c": 14.987}, "sites": [["K", "4a", 0, 0.25, 0.125], ["Tl", "4b", 0, 0.25, 0.625], ["C", "16f", 0.1447, 0.0662, 0.7097], ["N", "16f", 0.2183, 0.029, 0.0046]]}}, "notes_on_the_results": {"notes": ["The relaxed crystal is itself among the listed phases, one from the Materials Project, and the Materials Project or the COD lists a sample in its space group.", "No moments survive from a start with parallel spins.", "The band gap is indirect, from the zone-boundary point k = (0.5, 0.5, 0) to Γ. The least direct gap lies at a point near k = (0.12, 0.05, 0). Here k is in the reciprocal axes of the conventional cell."]}, "run_times": {"relaxation_and_ground_state": ["r²SCAN single point, 2 runs (20 atoms): 9 s (16 k-points) and 18 s (3×3×3 k-mesh, spin-polarised) on 4 vCPUs (Intel Xeon).", "r²SCAN single point (20 atoms, 5×5×5 k-mesh): 9 s on 16 vCPUs (Intel Xeon).", "r²SCAN relaxation (20 atoms, 3×3×3 k-mesh, 5 steps): 7 s on 16 vCPUs (Intel Xeon).", "r²SCAN single point with band energies (20 atoms, 3×3×3 k-mesh, bands at 25 k-points): 6 s on 16 vCPUs (Intel Xeon).", "r²SCAN single point with band energies, 3 runs (20 atoms, 3×3×3 k-mesh): from 11 s (bands at 8 k-points) to 14 s (bands at 15 k-points) on 4 vCPUs (Intel Xeon), summing to 39 s.", "r²SCAN+SOC single point with band energies (20 atoms, 16 k-points, bands at 11 k-points): 14 s on 16 vCPUs (Intel Xeon).", "Together these used 14 vCPU-minutes."]}}